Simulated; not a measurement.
{"formula": "Pu3TeCl7", "space_group": "P3m1", "property": "refractive index and optical absorption", "method": {"name": "r²SCAN+rVV10 by independent particles, moved to HSE06's gap, without excitons, local fields, phonons or spin–orbit coupling", "program": "dft", "known_error": "We have no test on magnets, and in our tests on 54 other crystals with direct gaps over 1.2 eV, it missed the refractive index measured below the gap by 3% on average."}, "notes": ["Spin–orbit coupling, which is left out, splits a partly filled f shell, and may change the gap and this spectrum markedly.", "The onsets share the error of HSE06's gap. We have no test on such magnets, and in our tests on four magnetic dioxides of actinides HSE06 missed the measured gap by 0.3 eV on average.", "The remaining notes are on the crystal's structure and ground state.", "A partly filled 5f shell has several states in r²SCAN, and a calculation can end in one that is up to 0.1 eV per atom above the lowest, with another gap and another ranking of the magnetic orders.", "r²SCAN puts the filled 5f levels of plutonium too high and the empty ones too low, so the real gap may be much wider than r²SCAN's, as it was by 1.5 to 2 eV in our tests of three dioxides.", "With spin–orbit coupling a gap in r²SCAN+rVV10 is usually too narrow, so it needn't be nearer the real one than the gap without.", "r²SCAN+rVV10 can choose the wrong magnetic order, or give one to a crystal that really has none."], "caution": "Some of these results are doubtful; see the notes after them.", "structure": {"cell": {"a": 8.429, "c": 6.17}, "sites": [["Pu", "3d", 0.1654, 0.8346, 0], ["Te", "1a", 0, 0, 0.3005], ["Cl", "1b", "1/3", "2/3", 0.757], ["Cl", "3d", 0.4829, 0.5171, 0.2297], ["Cl", "3d", 0.8397, 0.1603, 0.7846]], "relaxed_in": "r²SCAN+rVV10", "starting_structure": "a calculated one from the Alexandria database"}, "values": {"refractive_index_at_long_wavelengths": 1.88, "electronic_permittivity": 3.54, "refractive_index_at_589_nm": 1.97, "refractive_index_at_589_nm_by_polarisation": {"across c": 2.03, "along c": 1.82}, "birefringence_at_long_wavelengths": 0.148, "birefringence_at_589_nm": 0.209, "abbe_number": 9.5, "onset_of_direct_absorption_at_1_per_μm_eV": 2.79, "onset_above_band_gap_eV": 0.07, "onset_of_direct_absorption_at_10_per_μm_eV": 3.11, "direct_absorption_at_589_nm_per_μm": 0, "efficiency_of_an_ideal_solar_cell_0.5_μm_thick_by_direct_absorption_percent": 7.1}, "ground_state": {"method": "r²SCAN+rVV10", "program": "dft", "energy_above_hull_meV_per_atom": 133, "magnetic_order": "ferromagnetic", "kind_of_order_is_decided_in_this_method": false}, "notes_on_the_results": {"notes": ["Every transition is moved up by 1.83 eV, which makes the least direct gap 2.78 eV, as in HSE06. The band gap in HSE06 is 2.72 eV, and without phonons nothing is absorbed between the two.", "The transition across r²SCAN+rVV10's least direct gap, at H, is forbidden or nearly so: its Kane energy 2|p|²/m is under 0.01 eV. The first transition at that point whose mean Kane energy is 1 eV or more lies 2.87 eV higher.", "Some polarisation reaches 1 per μm at 2.78 eV, and at 2.91 eV all of them do, a spread of 0.13 eV. By axis, it is first reached at 2.78 eV across c and 2.91 eV along c.", "Up to 10 eV, the mean ε₂, smoothed by 0.1 eV, has 7 peaks, of which the lowest in energy and the most prominent are 1.3 at 3.1 eV, 1.5 at 4.6 eV, 2.4 at 5.6 eV and 4.3 at 9.2 eV.", "Sunlight (AM1.5G) offers 3.8 mA/cm² above the band gap of 2.72 eV, of which a film 500 nm thick on a mirror, with no reflection at its front, absorbs 3.2 by direct transitions. With only the radiative loss of a perfect absorber with that gap, a film's efficiency would be 7.1%. That is as uncertain as the absorption near the edge.", "The shift exceeds the gap that it corrects, so the strength of the absorption near the edge is uncertain. Where that absorption is strong, the index is uncertain too, even at long wavelengths. In a magnet one shift for all transitions is crude, and those within an ion's own shell, which colour many such crystals, are missing. Local fields would lower the index and the absorption most for light polarised perpendicular to its layers. In our tests on four layered semiconductors, that index less the one within the layers was 0.2 to 0.6 too high, so a large birefringence may be half the real one, and a small one many times too small or of the wrong sign. With Pu, spin–orbit coupling could lower the edge by anything from almost nothing to about 1.2 eV, and no value from this spectrum is corrected for that. If p, d or f levels of Pu and Te form a band edge, spin–orbit coupling mixes them, which can brighten a weak or forbidden transition, though not one that parity forbids, and can shrink the spread between polarisations. r²SCAN+rVV10 misplaces the f levels of Pu, so the transitions from or to them are unreliable.", "The remaining notes are on the crystal's structure and ground state.", "The ground state's moments on plutonium are the spins alone, without the orbital moments that spin–orbit coupling brings. The real moments on plutonium, and their order, may be quite different, or they may vanish.", "The magnetic order is undecided, since the lowest states are too close to rank with confidence."]}, "run_times": {"this_property": ["HSE06 single point with band energies (11 atoms, 36 k-points, bands at 2 k-points, spin-polarised): 9.2 min on 16 vCPUs (Intel Xeon).", "HSE06 single point with band energies (11 atoms, 36 k-points, bands at 2 k-points, spin-polarised): 3.8 min on 32 vCPUs (Intel Xeon).", "PBEsol+U single point, 2 runs (11 atoms, 9 k-points, spin-polarised): 17 to 30 s each on 4 vCPUs (Intel Xeon).", "PBEsol+U search for the lowest filling of the orbitals (11 atoms, 9 k-points, spin-polarised, light settings): 63 s on 4 vCPUs (Intel Xeon).", "r²SCAN+rVV10 single point with independent-particle optics, 2 runs (11 atoms, 150 k-points, spin-polarised): 1.9 min (1 k-point for the optics, 55 empty bands) and 11 min (102 empty bands, k·p interpolation between the k-points) on 16 vCPUs (Intel Xeon).", "Together these used 8.0 vCPU-hours."]}}